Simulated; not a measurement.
{"formula": "Ta2RhAu", "space_group": "Pmmm", "property": "electric field gradients and quadrupole couplings", "method": {"name": "r²SCAN", "program": "dft", "known_error": "These runs use's own PAW data, which differ from the ground state's."}, "notes": ["The gradients are for atoms at rest. Vzz is the tensor's principal value of largest size. A coupling is the size of eQVzz/h, for the isotope's tabulated quadrupole moment Q (Stone, IAEA, INDC(NDS)-0833, 2021).", "Spin–orbit coupling is left out, which can move the gradients at and beside Ta and Au. In our tests it moved some heavy elements' by next to nothing, and Bi's in Bi₂Se₃ by over half."], "caution": "Some of these results are doubtful; see the notes after them.", "structure": {"cell": {"a": 2.865, "b": 4.064, "c": 5.614}, "sites": [["Ta", "2q", 0, 0, 0.2406], ["Rh", "1f", 0.5, 0.5, 0], ["Au", "1h", 0.5, 0.5, 0.5]], "relaxed_in": "r²SCAN", "starting_structure": "a calculated one from the Alexandria database"}, "values": {"sites": {"Ta": {"Vzz_1e21_V_per_m2": -6.05, "asymmetry": 0.5, "isotope": "181Ta", "quadrupole_coupling_size_MHz": 464, "highest_NQR_line_MHz": 96.8}, "Rh": {"Vzz_1e21_V_per_m2": -5.46, "asymmetry": 0.82}, "Au": {"Vzz_1e21_V_per_m2": 17.9, "asymmetry": 0.97, "isotope": "197Au", "quadrupole_coupling_size_MHz": 237, "highest_NQR_line_MHz": 136}}}, "ground_state": {"method": "r²SCAN", "program": "dft", "energy_above_hull_meV_per_atom": 60, "magnetic_order": "none"}, "notes_on_the_results": {"notes": ["By Löwdin's projections in the DFT code, Au's d orbitals hold 9.46 electrons, and dxy + dx²−y² − (dxz + dyz)/2 − dz² is −0.07, with z along the axis of Vzz. These counts move charge from anions to cations, so they compare only between sites with like neighbours, and to about 0.03 electron. A positive imbalance makes Vzz more positive, but uneven p orbitals, which aren't counted, often outweigh it.", "The gradient at Au is less sure than the known error says. Those of linear gold(I) were 11 to 38% too small, and those of square-planar gold(III) up to 1.9 mm/s off, most of all where the measured one is near zero.", "At Ta and Rh, a coarser mesh of k-points may change the gradient by up to a quarter, or by 0.04 × 10²¹ V/m² where it is small.", "Where the asymmetry is near 1, Vzz's sign and axis say little."]}, "run_times": {"this_property": ["r²SCAN single point with electric field gradients (4 atoms, 14,896 k-points): 6.6 min on 4 vCPUs (Intel Xeon).", "r²SCAN single point with electric field gradients on a coarser k-mesh as a check (4 atoms, 5,600 k-points): 2.4 min on 4 vCPUs (Intel Xeon).", "r²SCAN single point (4 atoms, 3,240 k-points): 41 s on 4 vCPUs (Intel Xeon).", "Together these used 39 vCPU-minutes."]}}